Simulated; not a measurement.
{"formula": "BaMnPF", "space_group": "P4/nmm", "property": "shifts of the vibrations at Γ with pressure", "method": {"name": "harmonic modes at Γ, from force constants by displacements in r²SCAN, in cells with 2% less and more volume, with the shape and atoms relaxed, in the same magnetic order", "program": "The DFT code, with our own scripts for the modes and their slopes", "known_error": "We haven't tested a magnet's slopes against measurement, but in 14 insulators without moments, half of 62 measured slopes, all under 10 cm⁻¹ per GPa, were met within 0.4."}, "notes": ["A Grüneisen parameter is −d ln ν/d ln V, and a slope is that times the frequency over the bulk modulus, both at zero pressure and 0 K.", "In our tests, two codes' Grüneisen parameters differed by up to 0.15 for lines above 170 cm⁻¹, and mostly by up to 0.4 for those from 90 to 150, and none under 90 was compared. For a line near 90 cm⁻¹ that pressure softens fast, they were −5.9 and −4.4.", "Polar modes are taken at their transverse frequencies.", "The remaining notes are on the crystal's structure and ground state.", "r²SCAN can choose the wrong magnetic order, or give one to a crystal that really has none."], "caution": "Some of these results are doubtful; see the notes after them.", "values": {"highest_mode_slope_cm-1_per_GPa": 5.4, "highest_mode_gruneisen_parameter": 0.97, "least_gruneisen_parameter_of_modes_from_50_cm-1": 0.8, "modes": [{"frequency_cm-1": 76, "symmetry": "Eu", "allowed_in": "infrared", "gruneisen_parameter": 3.1, "slope_cm-1_per_GPa": 4.1, "kinetic_energy_and_motion": "Mn 46%, Ba 31%, P 19%"}, {"frequency_cm-1": 83, "symmetry": "Eg", "allowed_in": "Raman", "gruneisen_parameter": 1.2, "slope_cm-1_per_GPa": 1.8, "kinetic_energy_and_motion": "Ba 98%"}, {"frequency_cm-1": 108, "symmetry": "A2u", "allowed_in": "infrared", "gruneisen_parameter": 2.2, "slope_cm-1_per_GPa": 4.1, "kinetic_energy_and_motion": "Mn 40%, Ba 36%, P 23%"}, {"frequency_cm-1": 143, "symmetry": "A1g", "allowed_in": "Raman", "gruneisen_parameter": 1.2, "slope_cm-1_per_GPa": 3.0, "kinetic_energy_and_motion": "Ba 97%"}, {"frequency_cm-1": 159, "symmetry": "Eg", "allowed_in": "Raman", "gruneisen_parameter": 0.8, "slope_cm-1_per_GPa": 2.3, "kinetic_energy_and_motion": "Mn 70%, P 30%"}, {"frequency_cm-1": 166, "symmetry": "B1g", "allowed_in": "Raman", "gruneisen_parameter": 1.4, "slope_cm-1_per_GPa": 4.0, "kinetic_energy_and_motion": "Mn 100%"}, {"frequency_cm-1": 208, "symmetry": "Eu", "allowed_in": "infrared", "gruneisen_parameter": 1.59, "slope_cm-1_per_GPa": 5.8, "kinetic_energy_and_motion": "F 88%; stretches Ba–F"}, {"frequency_cm-1": 209, "symmetry": "B1g", "allowed_in": "Raman", "gruneisen_parameter": 1.69, "slope_cm-1_per_GPa": 6.2, "kinetic_energy_and_motion": "F 100%; stretches Ba–F"}, {"frequency_cm-1": 259, "symmetry": "A2u", "allowed_in": "infrared", "gruneisen_parameter": 1.47, "slope_cm-1_per_GPa": 6.7, "kinetic_energy_and_motion": "F 66%, Mn 16%; stretches Ba–F"}, {"frequency_cm-1": 267, "symmetry": "A1g", "allowed_in": "Raman", "gruneisen_parameter": 0.87, "slope_cm-1_per_GPa": 4.0, "kinetic_energy_and_motion": "P 97%; stretches Mn–P"}, {"frequency_cm-1": 269, "symmetry": "Eg", "allowed_in": "Raman", "gruneisen_parameter": 1.49, "slope_cm-1_per_GPa": 7.0, "kinetic_energy_and_motion": "P 67%, Mn 29%; stretches Mn–P"}, {"frequency_cm-1": 271, "symmetry": "Eg", "allowed_in": "Raman", "gruneisen_parameter": 1.28, "slope_cm-1_per_GPa": 6.0, "kinetic_energy_and_motion": "F 94%; stretches Ba–F"}, {"frequency_cm-1": 273, "symmetry": "Eu", "allowed_in": "infrared", "gruneisen_parameter": 1.4, "slope_cm-1_per_GPa": 6.7, "kinetic_energy_and_motion": "P 69%, Mn 31%; stretches Mn–P"}, {"frequency_cm-1": 319, "symmetry": "A2u", "allowed_in": "infrared", "gruneisen_parameter": 0.97, "slope_cm-1_per_GPa": 5.4, "kinetic_energy_and_motion": "P 51%, F 26%, Mn 21%; stretches Mn–P"}], "bulk_modulus_GPa": 57, "percent_change_of_axes_for_1_percent_of_volume": {"a": 0.32, "c": 0.35}}, "structure": {"origin_choice": 2, "cell": {"a": 4.166, "c": 9.523}, "sites": [["Ba", "2c", 0.25, 0.25, 0.3329], ["Mn", "2a", 0.75, 0.25, 0], ["P", "2c", 0.25, 0.25, 0.8593], ["F", "2b", 0.75, 0.25, 0.5]], "relaxed_in": "r²SCAN", "starting_structure": "a measured one from the Crystallography Open Database"}, "ground_state": {"method": "r²SCAN", "program": "dft", "energy_above_hull_meV_per_atom": 0, "magnetic_order": "antiferromagnetic"}, "notes_on_the_results": {"notes": ["Those differ slightly, which adds to the error of any difference between the runs, and can by itself fail a check.", "A separate calculation of its harmonic spectrum, by frozen waves, found no imaginary mode at its own wavevectors.", "The remaining notes are on the crystal's structure and ground state.", "Without a U, the gap in r²SCAN of a compound with moments on an open d shell can be several times too narrow."]}, "run_times": {"this_property": ["r²SCAN relaxation in a fixed cell, 5 runs (8 atoms, 256 k-points, spin-polarised): from 8 s (1 step) to 18 s (3 steps) on 16 vCPUs (AMD EPYC), summing to 62 s.", "r²SCAN finite-difference Γ-point phonons with their ground state (8 atoms, 128 k-points, spin-polarised): 3.0 min on 16 vCPUs (AMD EPYC).", "r²SCAN finite-difference Γ-point phonons with their ground state, 2 runs (8 atoms, 128 k-points, spin-polarised): 58 to 69 s each on 16 vCPUs (AMD EPYC).", "Together these used 98 vCPU-minutes."]}}